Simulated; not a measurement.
{"formula": "Cs2Te3", "space_group": "Cmc2_1", "property": "refractive index and optical absorption", "method": {"name": "r²SCAN+rVV10 by independent particles, moved to HSE06's gap, without excitons, local fields, phonons or spin–orbit coupling", "program": "dft", "known_error": "In our tests on 54 crystals with direct gaps over 1.2 eV, it missed the refractive index measured below the gap by 3% on average, while Abbe numbers were about a quarter too high, and absorption near the edge was often only half the measured."}, "notes": ["Local fields, which are strong in a molecule or a molecular ion, would lower the index most along its bonds, and can halve the birefringence. If p, d or f levels of Te form a band edge, spin–orbit coupling mixes them, which can shrink the spread between polarisations.", "The onsets share the error of HSE06's gap. In our tests on 150 semiconductors to which it gave 1 to 4 eV, HSE06 missed the measured gap by 0.3 eV on average, and was up to about 1 eV too narrow in ionic ones.", "Coordinates of k are in the reciprocal axes of the conventional cell.", "The remaining notes are on the crystal's structure and ground state.", "Without spin–orbit coupling, a narrow gap in r²SCAN+rVV10 of a compound of Sb, Te, Hg or Tl can be too wide as well as too narrow."], "caution": "Some of these results are doubtful; see the notes after them.", "values": {"refractive_index_at_long_wavelengths": 2.71, "electronic_permittivity": 7.53, "refractive_index_at_589_nm": 3.26, "refractive_index_at_589_nm_by_polarisation": {"along a": 3.81, "along b": 2.25, "along c": 3.7}, "birefringence_at_long_wavelengths": 1.044, "birefringence_at_589_nm": 1.558, "abbe_number": null, "onset_of_direct_absorption_at_1_per_μm_eV": 1.27, "onset_above_band_gap_eV": 0.1, "onset_of_direct_absorption_at_10_per_μm_eV": 1.5, "direct_absorption_at_589_nm_per_μm": 21, "efficiency_of_an_ideal_solar_cell_0.5_μm_thick_by_direct_absorption_percent": 29.3}, "structure": {"cell": {"a": 8.581, "b": 12.132, "c": 8.567}, "sites": [["Cs", "4a", 0, 0.0802, 0], ["Cs", "4a", 0, 0.4095, 0.2168], ["Te", "4a", 0, 0.2808, 0.6539], ["Te", "8b", 0.2495, 0.3326, 0.8516]], "relaxed_in": "r²SCAN+rVV10", "starting_structure": "a calculated one from the Materials Project"}, "ground_state": {"method": "r²SCAN+rVV10", "program": "dft", "energy_above_hull_meV_per_atom": 0, "magnetic_order": "none"}, "notes_on_the_results": {"notes": ["Every transition is moved up by 0.35 eV, which makes the least direct gap 1.27 eV, as in HSE06. The band gap in HSE06 is 1.16 eV, and without phonons nothing is absorbed between the two.", "The transition across r²SCAN+rVV10's least direct gap, at the zone-boundary point k = (0, 1, 0), is allowed: its Kane energy 2|p|²/m is 1.17 eV, as a mean over polarisations (2.4 along a, 0.00 along b and 1.2 along c). That is summed over the 2 transitions within about 0.03 eV of the lowest.", "Some polarisation reaches 1 per μm at 1.27 eV, and at 1.65 eV all of them do, a spread of 0.38 eV. By axis, it is first reached at 1.27 eV along a, 1.65 eV along b and 1.27 eV along c.", "Up to 8 eV, the mean ε₂, smoothed, has peaks of 7.5 at 2.2 eV, 5.0 at 4.4 eV, 6.0 at 5.2 eV and 5.4 at 5.8 eV.", "Light of 589 nm lies above the direct gap, so the index there is the real part of a complex one, which we haven't tested and which can change fast with the wavelength. The mean index doesn't rise from 656 nm to 486, where it is 3.03 and 2.60, so it has no Abbe number.", "The mean indices, the absorption, its onsets and the efficiency are from n and k averaged over the three principal polarisations, whose permittivities are the eigenvalues of the complex tensor. The electronic permittivity is the mean of those eigenvalues in the static limit, and so needn't be the mean index squared. At 589 nm the three polarisations have indices of 2.25, 3.70 and 3.81, and coefficients 4πk/λ of 2.8, 24 and 35 per μm. Where the polarisations differ much, a real film or powder can be far from their mean, depending on its grains' size and orientation.", "Sunlight (AM1.5G) offers 41.7 mA/cm² above the band gap of 1.16 eV, of which a film 500 nm thick on a mirror, with no reflection at its front, absorbs 36.6 by direct transitions. With only the radiative loss of a perfect absorber with that gap, a film's efficiency would be 29.3%.", "Spin–orbit coupling, which is left out, narrows the least direct gap by 0.17 eV, and may move the onsets by as much."]}, "run_times": {"this_property": ["HSE06 single point with band energies (10 atoms, 48 k-points, bands at 6 k-points): 32 s on 32 vCPUs (AMD EPYC).", "r²SCAN+rVV10 single point with independent-particle optics, 2 runs (10 atoms, 72 k-points): 56 s (1 k-point for the optics, 19 empty bands) and 14 min (74 empty bands) on 4 vCPUs (AMD EPYC).", "Together these used 78 vCPU-minutes."]}}